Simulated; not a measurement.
{"formula": "K3OBr", "space_group": "Pm-3m", "property": "phonon spectrum", "method": {"name": "harmonic phonons by finite displacements in r²SCAN+rVV10", "program": "Our DFT code for the forces and phonopy 4.13 for the interpolation, with our own scripts for the force constants and sums", "known_error": "In our tests of r²SCAN, 11 of 136 crystals with a measured structure had an imaginary mode, and in 7 crystals whose lowest mode was at 20i to 73i cm⁻¹, VASP's lay within 9 cm⁻¹ of it."}, "notes": ["The force constants are from frozen waves at 10 distinct wavevectors, on a superlattice that is at least 20 Å across.", "The LO–TO splitting is from Born charges and ε∞ found by perturbation theory in our DFT code with r²SCAN.", "The optical frequencies at Γ are without the shift of the longitudinal modes.", "The zone's boundary is listed only where a wave doubles the cell.", "The dispersion's lines are in the reciprocal axes of the conventional cell, and run from Γ up to the wave that doubles the primitive cell. A point with * is interpolated, which is least sure for the lowest branches, and can make a real mode imaginary. At ζ = 0 the longitudinal modes have their shift for that direction.", "A negative frequency is an imaginary one.", "The remaining notes are on the crystal's structure and ground state.", "The gap in r²SCAN+rVV10 is typically 20 to 30% too narrow, by our tests."], "caution": "Some of these results are doubtful; see the notes after them.", "values": {"has_imaginary_modes": true, "most_imaginary_frequency_cm-1": -21, "most_imaginary_at": "R", "highest_frequency_cm-1": 346, "optical_frequencies_at_gamma_cm-1": [51, 51, 51, 63, 63, 63, 127, 127, 127, 270, 270, 270], "highest_longitudinal_frequency_at_gamma_cm-1": 346, "frequencies_at_zone_boundary_cm-1": {"R": [-21, -21, -21, 58, 58, 58, 108, 108, 108, 158, 158, 236, 320, 320, 320], "M": [-21, 54, 56, 56, 68, 68, 78, 78, 111, 126, 158, 223, 273, 317, 317], "X": [45, 45, 53, 53, 61, 68, 68, 68, 111, 121, 121, 201, 272, 272, 342]}, "dispersion_cm-1": {"(ζ, 0, 0)": {"ζ = 0": [0, 0, 0, 51, 51, 51, 63, 63, 82, 127, 127, 152, 270, 270, 346], "ζ = 1/8*": [16, 16, 34, 52, 52, 53, 63, 63, 91, 127, 127, 157, 270, 270, 346], "ζ = 1/4": [30, 30, 54, 55, 55, 56, 63, 63, 104, 125, 125, 173, 271, 271, 344], "ζ = 3/8*": [40, 40, 54, 54, 60, 64, 66, 66, 110, 122, 122, 193, 271, 271, 342], "ζ = 1/2": [45, 45, 53, 53, 61, 68, 68, 68, 111, 121, 121, 201, 272, 272, 342]}, "(ζ, ζ, 0)": {"ζ = 0": [0, 0, 0, 51, 51, 51, 63, 63, 82, 127, 127, 152, 270, 270, 346], "ζ = 1/8*": [23, 30, 40, 50, 54, 59, 62, 64, 90, 126, 140, 158, 270, 272, 343], "ζ = 1/4": [35, 42, 53, 55, 60, 61, 65, 71, 109, 121, 157, 179, 272, 287, 335], "ζ = 3/8*": [13, 53, 56, 57, 64, 65, 73, 76, 115, 122, 160, 209, 273, 308, 324], "ζ = 1/2": [-21, 54, 56, 56, 68, 68, 78, 78, 111, 126, 158, 223, 273, 317, 317]}, "(ζ, ζ, ζ)": {"ζ = 0": [0, 0, 0, 51, 51, 51, 63, 63, 82, 127, 127, 152, 270, 270, 346], "ζ = 1/8*": [32, 32, 46, 46, 58, 58, 66, 66, 90, 139, 139, 159, 273, 273, 340], "ζ = 1/4": [33, 40, 40, 56, 56, 57, 85, 85, 109, 155, 155, 183, 289, 289, 332], "ζ = 3/8*": [2, 20, 20, 57, 57, 57, 102, 102, 112, 158, 158, 217, 310, 310, 324], "ζ = 1/2": [-21, -21, -21, 58, 58, 58, 108, 108, 108, 158, 158, 236, 320, 320, 320]}}, "density_of_states": {"bin_width_cm-1": 20, "percent_of_modes": [1, 7, 27, 11, 6, 7, 6, 8, 1, 3, 2, 0, 0, 6, 4, 4, 5, 1], "percent_imaginary": 1.3}, "mean_frequency_cm-1": null, "zero_point_energy_meV_per_atom": null, "vibrational_entropy_J_per_K_mol_atoms": null, "isochoric_heat_capacity_J_per_K_mol_atoms": null}, "structure": {"cell": {"a": 5.149}, "sites": [["K", "3c", 0, 0.5, 0.5], ["O", "1b", 0.5, 0.5, 0.5], ["Br", "1a", 0, 0, 0]], "relaxed_in": "r²SCAN+rVV10", "starting_structure": "a calculated one from the Materials Project"}, "ground_state": {"method": "r²SCAN+rVV10", "program": "our DFT code", "energy_above_hull_meV_per_atom": 3, "magnetic_order": "none"}, "notes_on_the_results": {"notes": ["There are imaginary modes at 3 of the 10 wavevectors that were calculated. The lowest calculated mode is 21i cm⁻¹ at R. It has 100% of its kinetic energy on K. K moves furthest. So the crystal would probably distort at 0 K, unless zero-point motion prevents it. Heat can make such a structure stable, which harmonic phonons can't show.", "The sums over the modes don't count as values, since they need every mode to be real. With every imaginary mode, which is 1.3% of all, taken as a real one of the same size, the sums over the zone give a mean frequency of 130 cm⁻¹, a zero-point energy of 24.1 meV per atom, and at 298 K an entropy of 44.6 and a heat capacity of 23.8 J/(K·mol of atoms). The lowest gap in the spectrum runs from 236 to 270 cm⁻¹."]}, "run_times": {"this_property": ["Our DFT code, r²SCAN+rVV10 single point, 5 runs (5 atoms, 256 k-points): 7 to 17 s each on 4 vCPUs (AMD EPYC), summing to 73 s.", "Our DFT code, r²SCAN+rVV10 single point, 20 runs: from 8 s (10 atoms, 128 k-points) to 25 s (20 atoms, 64 k-points) on 16 vCPUs (AMD EPYC), summing to 5.9 min.", "Our DFT code, r²SCAN DFPT permittivity and Born charges with their ground state (5 atoms, 256 k-points, further k-points of its own for the field's response): 19 s on 4 vCPUs (AMD EPYC).", "phonopy, phonon spectrum and thermal properties from given force constants (5 atoms): 2 s on 4 vCPUs (AMD EPYC).", "phonopy, phonon density of states from given force constants (5 atoms): 3 s on 4 vCPUs (AMD EPYC).", "phonopy, phonon dispersion from given force constants (5 atoms): 2 s on 4 vCPUs (AMD EPYC).", "Together these used 1.7 vCPU-hours."]}}